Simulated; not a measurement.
{"formula": "Mn2FeRh3", "space_group": "P4/mmm", "property": "relaxed structure and formation energy", "method": {"name": "r²SCAN", "program": "dft", "known_error": "On magnetic metals in our tests, it missed measured formation enthalpies by 0.08 eV per atom and volumes by 2% on average. Its competing phases and elements may have used any of our builds. Put on one zero, their energies agreed within 0.13 meV per atom in nine of ten, but about one magnetic run in fifty ended in another state."}, "notes": ["A learned potential took the relaxation's first steps, and DFT finished it. No distortion of lower symmetry was looked for, except any that an order of spins or orbitals brings, so the crystal may be unstable against one.", "The hull is built from a list of measured and predicted phases of these elements, in the same method. Most of those were relaxed by a learned potential and then loosely by DFT, which in a few left the potential's cell as it was.", "In our tests the cohesive energies of 22 transition metals missed by 0.4 eV per atom on average, and a compound carries its elements' errors in proportion.", "The states at the Fermi level are averaged over about 0.1 eV.", "A label such as Rh1 counts that element's sites, in the structure's order.", "The formation energy is relative to antiferromagnetic δ-Mn (lower in r²SCAN than its usual form), ferromagnetic bcc Fe and fcc Rh.", "Our list of phases has no other structure of this formula, so none was compared.", "r²SCAN puts the magnetic metals Cr, Fe and Co too low in energy beside many of their compounds, so one that has been made can seem unstable, most of all where that element is among its competing phases. In our tests, the formation energies of CoSb, Co₂P, Zr₂Co, HfCo₂, FeGe, FeSi and Cr₃Si lay about 0.1 to 0.2 eV per atom above measured ones, but those of Pt's alloys with Cr or Fe (CrPt₃, FePt, FePt₃ and Fe₃Pt) lay about as far below.", "The calculation leaves out spin–orbit coupling, which is strong on Rh, and can change or remove the moments, and with them the order and any gap.", "r²SCAN can give a metal moments that are too large, or that the real one lacks, and can choose the wrong order.", "r²SCAN's large moments on Mn made several metals' volumes over 5% too large in our tests."], "structure": {"cell": {"a": 3.019, "c": 9.082}, "sites": [["Mn", "2g", 0, 0, 0.3341], ["Fe", "1a", 0, 0, 0], ["Rh", "1d", 0.5, 0.5, 0.5], ["Rh", "2h", 0.5, 0.5, 0.1601]], "relaxed_in": "r²SCAN", "before_relaxation": {"source": "a guess, made by putting other elements into another crystal's structure, and relaxing or resizing it with learned potentials", "space_group": "P4/mmm", "cell": {"a": 3.013, "c": 9.082}, "sites": [["Mn", "2g", 0, 0, 0.333], ["Fe", "1a", 0, 0, 0], ["Rh", "1d", 0.5, 0.5, 0.5], ["Rh", "2h", 0.5, 0.5, 0.1601]]}}, "values": {"formation_energy_eV_per_atom": -0.378, "energy_above_hull_meV_per_atom": 6, "cohesive_energy_eV_per_atom": 4.95, "band_gap_eV": 0.0, "states_at_fermi_level_per_eV_per_atom": 0.64, "unenhanced_sommerfeld_coefficient_mJ_per_K2_per_mol_of_atoms": 1.51, "density_g_per_cm3": 9.52, "volume_Å3_per_atom": 13.8, "magnetic_order": "ferromagnetic", "kind_of_order_is_decided_in_this_method": true, "net_moment_μB_per_formula_unit": 13.25, "dimensions_of_bonding": 3, "is_polar": false, "nearest_neighbours_Å": {"Fe–Rh": 2.58, "Mn–Rh": 2.61}, "neighbours": {"Mn": "8 Rh (4 at 2.61 and 4 at 2.66 Å), 5 Mn (1 at 3.01 and 4 at 3.02 Å) and 1 Fe at 3.03 Å", "Fe": "8 Rh at 2.58 Å, 4 Fe at 3.02 Å and 2 Mn at 3.03 Å", "Rh1": "8 Mn at 2.61 Å and 6 Rh (4 at 3.02 and 2 at 3.09 Å)", "Rh2": "4 Fe at 2.58 Å, 4 Mn at 2.66 Å and 6 Rh (1 at 2.91, 4 at 3.02 and 1 at 3.09 Å)"}, "lowest_mixture_of_other_formulas": [{"formula": "MnFeRh2", "space_group": "P4/mmm", "share_of_atoms": 0.5, "formation_energy_eV_per_atom": -0.363, "structure_is_by_analogy": true}, {"formula": "Mn5FeRh6", "space_group": "Immm", "share_of_atoms": 0.5, "formation_energy_eV_per_atom": -0.405, "structure_is_by_analogy": true}], "energy_above_that_mixture_meV_per_atom": 6}, "notes_on_the_results": {"notes": ["The relaxed crystal is itself among the listed phases, one built by analogy with a form of Mg₂FeRh₃."]}, "run_times": {"relaxation_and_ground_state": ["The learned potential PET-OMat, first guess at the structure, which DFT may not use (6 atoms): 6 s on 4 vCPUs (Intel Xeon).", "r²SCAN single point, 16 runs (spin-polarised): from 7 s (6 atoms, 128 k-points) to 27 s (6 atoms, 1,024 k-points) on 4 vCPUs (AMD EPYC), summing to 4.2 min.", "r²SCAN single point, 6 runs (spin-polarised): from 9 s (12 atoms, 300 k-points, light settings) to 33 s (24 atoms, 192 k-points, light settings) on 16 vCPUs (AMD EPYC), summing to 88 s.", "r²SCAN relaxation (6 atoms, 432 k-points, spin-polarised, 5 steps): 19 s on 4 vCPUs (AMD EPYC).", "r²SCAN relaxation, 2 runs (12 atoms, spin-polarised): 18 s (242 k-points, 6 steps) and 33 s (264 k-points, 9 steps) on 16 vCPUs (AMD EPYC).", "r²SCAN single point with band energies (6 atoms, 1,024 k-points, bands at 234 k-points, spin-polarised): 14 s on 16 vCPUs (AMD EPYC).", "Together these used 59 vCPU-minutes."]}}